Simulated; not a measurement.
{"series": "Ions by the loss of F from SOₙF, in the gas", "what_changes": "the number of O ligands, n", "about": "These values are gathered from the members' own records, and the series may have further members that aren't given here. A pair of members is compared in the methods that have both. The methods disagree on it if two put it in opposite orders, each by more than any stated margin, and it's otherwise too close to tell if one is within that margin. Signs are counted likewise. A percentage is null where the mean size is within the margin. Agreement between methods doesn't show that they're right.", "quantities": [{"quantity": "the threshold at 0 K of dissociative attachment, with the electron on what is lost, in eV", "methods_and_checks": ["A threshold is the least energy that an electron has to bring for the parts at rest, with no barrier or resonance calculated, and a negative one means that the step gives out energy. Single points in PySCF, in a triple-zeta basis with diffuse functions (quadruple zeta for CCSD(T)), on ωB97X-D3(BJ) structures, with a shared spin–orbit shift and, unless the value is vertical, zero-point energy. A member may never have been made. Each ion has the lowest form that any start reached. Other isomers weren't searched for, and may lie lower. Thresholds of attachment aren't checked against measurements."], "members": [{"member": "e⁻ + SF → S + F⁻", "ωB97M-V": 0.41, "PBE0-D3(BJ)": 0.41, "r²SCAN-D4": 0.43, "B2GP-PLYP-D3(BJ)": 0.18, "CCSD(T)": 0.2}, {"member": "e⁻ + SOF → SO + F⁻", "ωB97M-V": 0.38, "PBE0-D3(BJ)": 0.4, "r²SCAN-D4": 0.39, "B2GP-PLYP-D3(BJ)": 0.18, "CCSD(T)": 0.26}, {"member": "e⁻ + SO2F → SO2 + F⁻", "ωB97M-V": -1.56, "PBE0-D3(BJ)": -1.23, "r²SCAN-D4": -1.12, "B2GP-PLYP-D3(BJ)": -1.63, "CCSD(T)": -1.64}], "agreement": {"margin": 0.05, "all methods": {"on_each_member's_sign": {"agree": 3, "disagree": 0}, "on_each_pair's_order": {"agree": 2, "disagree": 0, "too_close_to_tell": 1}}, "PBE0-D3(BJ) against ωB97M-V": {"on_each_member's_sign": {"agree": 3, "disagree": 0}, "on_each_pair's_order": {"agree": 2, "disagree": 0, "too_close_to_tell": 1}, "mean_difference": 0.117, "mean_absolute_difference_as_percent_of_the_mean_size": 14.9, "mean_absolute_difference_in_changes_between_members_as_percent_of_their_mean_size": 16.8}, "r²SCAN-D4 against ωB97M-V": {"on_each_member's_sign": {"agree": 3, "disagree": 0}, "on_each_pair's_order": {"agree": 2, "disagree": 0, "too_close_to_tell": 1}, "mean_difference": 0.157, "mean_absolute_difference_as_percent_of_the_mean_size": 20.0, "mean_absolute_difference_in_changes_between_members_as_percent_of_their_mean_size": 21.8}, "B2GP-PLYP-D3(BJ) against ωB97M-V": {"on_each_member's_sign": {"agree": 3, "disagree": 0}, "on_each_pair's_order": {"agree": 2, "disagree": 0, "too_close_to_tell": 1}, "mean_difference": -0.167, "mean_absolute_difference_as_percent_of_the_mean_size": 21.3, "mean_absolute_difference_in_changes_between_members_as_percent_of_their_mean_size": 8.1}, "CCSD(T) against ωB97M-V": {"on_each_member's_sign": {"agree": 3, "disagree": 0}, "on_each_pair's_order": {"agree": 2, "disagree": 0, "too_close_to_tell": 1}, "mean_difference": -0.137, "mean_absolute_difference_as_percent_of_the_mean_size": 17.4, "mean_absolute_difference_in_changes_between_members_as_percent_of_their_mean_size": 6.6}}}, {"quantity": "the threshold at 0 K of dissociative ionisation, in eV", "methods_and_checks": ["A threshold is the least energy that an electron has to bring for the parts at rest, with no barrier or resonance calculated, and a negative one means that the step gives out energy. Single points in PySCF, in a triple-zeta basis with diffuse functions (quadruple zeta for CCSD(T)), on ωB97X-D3(BJ) structures, with a shared spin–orbit shift and, unless the value is vertical, zero-point energy. A member may never have been made. Each ion has the lowest form that any start reached. Other isomers weren't searched for, and may lie lower. The check that follows covers only the members that are marked as within it. On 16 measured thresholds of dissociative ionisation (of halomethanes, three hydrides and three carbonyls), ωB97M-V is off by a mean of 0.25 eV (2.1%), which passes the limit of 3% that was set beforehand, as do its trends."], "members": [{"member": "e⁻ + SF → S⁺ + F + 2 e⁻", "ωB97M-V": 14.13, "PBE0-D3(BJ)": 14.03, "r²SCAN-D4": 14.09, "B2GP-PLYP-D3(BJ)": 13.8, "CCSD(T)": 13.79}, {"member": "e⁻ + SOF → SO⁺ + F + 2 e⁻", "ωB97M-V": 14.01, "PBE0-D3(BJ)": 14.15, "r²SCAN-D4": 14.26, "B2GP-PLYP-D3(BJ)": 13.86, "CCSD(T)": 13.86}, {"member": "e⁻ + SO2F → SO2⁺ + F + 2 e⁻", "ωB97M-V": 14.15, "PBE0-D3(BJ)": 14.2, "r²SCAN-D4": 14.18, "B2GP-PLYP-D3(BJ)": 13.95, "CCSD(T)": 14.01}], "agreement": {"margin": 0.05, "all methods": {"on_each_member's_sign": {"agree": 3, "disagree": 0}, "on_each_pair's_order": {"agree": 0, "disagree": 2, "too_close_to_tell": 1}}, "PBE0-D3(BJ) against ωB97M-V": {"on_each_member's_sign": {"agree": 3, "disagree": 0}, "on_each_pair's_order": {"agree": 0, "disagree": 1, "too_close_to_tell": 2}, "mean_difference": 0.03, "mean_absolute_difference_as_percent_of_the_mean_size": 0.7, "mean_absolute_difference_in_changes_between_members_as_percent_of_their_mean_size": 171.4}, "r²SCAN-D4 against ωB97M-V": {"on_each_member's_sign": {"agree": 3, "disagree": 0}, "on_each_pair's_order": {"agree": 0, "disagree": 2, "too_close_to_tell": 1}, "mean_difference": 0.08, "mean_absolute_difference_as_percent_of_the_mean_size": 0.8, "mean_absolute_difference_in_changes_between_members_as_percent_of_their_mean_size": 207.1}, "B2GP-PLYP-D3(BJ) against ωB97M-V": {"on_each_member's_sign": {"agree": 3, "disagree": 0}, "on_each_pair's_order": {"agree": 1, "disagree": 1, "too_close_to_tell": 1}, "mean_difference": -0.227, "mean_absolute_difference_as_percent_of_the_mean_size": 1.6, "mean_absolute_difference_in_changes_between_members_as_percent_of_their_mean_size": 128.6}, "CCSD(T) against ωB97M-V": {"on_each_member's_sign": {"agree": 3, "disagree": 0}, "on_each_pair's_order": {"agree": 1, "disagree": 1, "too_close_to_tell": 1}, "mean_difference": -0.21, "mean_absolute_difference_as_percent_of_the_mean_size": 1.5, "mean_absolute_difference_in_changes_between_members_as_percent_of_their_mean_size": 142.9}}}, {"quantity": "the threshold at 0 K of dissociative attachment, with the electron on what remains, in eV", "methods_and_checks": ["A threshold is the least energy that an electron has to bring for the parts at rest, with no barrier or resonance calculated, and a negative one means that the step gives out energy. Single points in PySCF, in a triple-zeta basis with diffuse functions (quadruple zeta for CCSD(T)), on ωB97X-D3(BJ) structures, with a shared spin–orbit shift and, unless the value is vertical, zero-point energy. A member may never have been made. Each ion has the lowest form that any start reached. Other isomers weren't searched for, and may lie lower. Thresholds of attachment aren't checked against measurements."], "members": [{"member": "e⁻ + SF → S⁻ + F", "ωB97M-V": 1.62, "PBE0-D3(BJ)": 1.56, "r²SCAN-D4": 1.59, "B2GP-PLYP-D3(BJ)": 1.53, "CCSD(T)": 1.52}, {"member": "e⁻ + SOF → SO⁻ + F", "ωB97M-V": 2.59, "PBE0-D3(BJ)": 2.56, "r²SCAN-D4": 2.69, "B2GP-PLYP-D3(BJ)": 2.52, "CCSD(T)": 2.52}, {"member": "e⁻ + SO2F → SO2⁻ + F", "ωB97M-V": 0.62, "PBE0-D3(BJ)": 0.69, "r²SCAN-D4": 0.87, "B2GP-PLYP-D3(BJ)": 0.55, "CCSD(T)": 0.6}], "agreement": {"margin": 0.05, "all methods": {"on_each_member's_sign": {"agree": 3, "disagree": 0}, "on_each_pair's_order": {"agree": 3, "disagree": 0}}, "PBE0-D3(BJ) against ωB97M-V": {"on_each_member's_sign": {"agree": 3, "disagree": 0}, "on_each_pair's_order": {"agree": 3, "disagree": 0}, "mean_difference": -0.00667, "mean_absolute_difference_as_percent_of_the_mean_size": 3.3, "mean_absolute_difference_in_changes_between_members_as_percent_of_their_mean_size": 6.6}, "r²SCAN-D4 against ωB97M-V": {"on_each_member's_sign": {"agree": 3, "disagree": 0}, "on_each_pair's_order": {"agree": 3, "disagree": 0}, "mean_difference": 0.107, "mean_absolute_difference_as_percent_of_the_mean_size": 7.9, "mean_absolute_difference_in_changes_between_members_as_percent_of_their_mean_size": 14.2}, "B2GP-PLYP-D3(BJ) against ωB97M-V": {"on_each_member's_sign": {"agree": 3, "disagree": 0}, "on_each_pair's_order": {"agree": 3, "disagree": 0}, "mean_difference": -0.0767, "mean_absolute_difference_as_percent_of_the_mean_size": 4.8, "mean_absolute_difference_in_changes_between_members_as_percent_of_their_mean_size": 1.0}, "CCSD(T) against ωB97M-V": {"on_each_member's_sign": {"agree": 3, "disagree": 0}, "on_each_pair's_order": {"agree": 3, "disagree": 0}, "mean_difference": -0.0633, "mean_absolute_difference_as_percent_of_the_mean_size": 3.9, "mean_absolute_difference_in_changes_between_members_as_percent_of_their_mean_size": 4.1}}}]}